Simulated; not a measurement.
{"material": "amorphous SiO₂/largely crystalline HfO₂ with an oxide layer of 75% P and 25% Sr", "family": "dipole layers between amorphous silica and largely crystalline hafnia", "design": {"dopant": "Sr", "codopant": "P", "share": 75}, "added_cations_1e14_per_cm2": {"P": 5.44, "Sr": 1.81}, "method": "Learned potentials made this structure. NEP89 quenched the two films, and PET-MAD relaxed them, and then, with every mass set to 25 u, melted the middle of the stack at 5000 K, held it at 3200 K for 4.5 ps, cooled it to 1400 K in 9 ps and then to 100 K, and relaxed it. r²SCAN at 500 eV (PAW, Γ point, dipole correction) then relaxed it for up to 12 steps, towards 0.12 eV/Å. Atoms tagged 0 stayed where the potentials put them, and those tagged 2 moved as one body. The undoped stacks' and crystalline oxides' values were calculated beforehand in the DFT code, with the same PAW files. A threshold shift is the vacuum step of a blank, which is the same stack with a layer of HfO₂, less this stack's. In trials with P alone, no chain of bonds joined the silica to the hafnia in 3 of 16 cells. The shift of such a cell is that of two separate faces with the oxide between them, and not of a bonded gate stack.", "check_against_measurements": "This method missed its check: for six elements, differences between mean shifts were 0.32 V off, where 0.25 was allowed and predicting no change gives 0.44. That supports a large change's direction, and not its size. The other quantities are unchecked. No measured shift was compared for P. Measured with Sr alone, in other stacks: the most negative of five caps of unknown dose (Kirsch et al., Applied Physics Letters, 2008), whose shifts were 0.25 to 0.6 V in size (Sivasubramani et al., VLSI Symposium 2007).", "limits": "There is no silicon channel, gate metal or fixed charge, and the layer was put at the interface by hand. The potentials have no explicit long-range electrostatics. PET-MAD's energies favour large dipoles more than r²SCAN's do, so it probably exaggerates differences between layers. The slab's free faces can set its gap. The melt's height is fixed by an assumed volume for each oxide, which the added thickness mostly repeats.", "note": "This is one small glass. Its step scatters from glass to glass by 0.6 to 1.2 V, depending on the layer, so only the mean of many is a prediction. A state's shares are as the DFT code divides it among the atoms, and another division would give other shares.", "zero_of_the_shifts": "The blank only adds HfO₂ to HfO₂, which should shift nothing, yet its vacuum step lies 0.26 ± 0.05 V from that of the stack with no layer, for an unknown cause. So the zero of these shifts is unsure by about that much, and those from the blank were mostly more negative than the measured ones.", "threshold_shift_of_all_cells_V": {"mean": -0.526, "standard_error": 0.096, "cells": 126, "mean_from_the_stack_with_no_layer": -0.262}, "r2SCAN": {"vacuum_step_hafnia_less_silica_eV": -2.02, "slab_gap_eV": 3.252, "highest_filled_state_shares": {"O": 0.96, "Si": 0.0, "Hf": 0.0, "P": 0.03, "Sr": 0.0}, "lowest_empty_state_shares": {"O": 0.4, "Si": 0.0, "Hf": 0.6, "P": 0.0, "Sr": 0.0}, "threshold_shift_V": 0.115, "largest_force_left_eV_per_angstrom": 0.087, "dopants": {"P": {"effective_coordination_number": 3.82, "oxygen_bond_angstrom": 1.532, "share_of_its_oxygens_on_Si": 0.27, "share_of_its_oxygens_on_Hf": 0.36}, "Sr": {"effective_coordination_number": 5.48, "oxygen_bond_angstrom": 2.479, "share_of_its_oxygens_on_Si": 0.25, "share_of_its_oxygens_on_Hf": 0.42}}, "Si_O_Si_bridges": 44, "oxygens_on_one_Si": 8, "O_O_bonds": 0}, "structure_from_the_learned_potentials": {"cell_angstrom": [10.5, 10.5, 30.0], "elements": "O O O O O Si O Si O O O O Si O Si O Si O Si O O O O Si O Si Si Si O Si O O O Si O Si Si O Si Si O O Si O O Si O Si O O O O O O O Si Si O O O O Si O O O O O O Si O O Si O Hf O O O O Hf Hf O O Hf O O Hf O O Hf O Hf O O O O O Hf O Hf O O O O O O O Hf O O O Hf Hf Hf O O Hf O Hf Hf O O O Hf Hf Hf O O O O O O Hf Hf Hf O O Hf O O O O O O Hf P O P O O O O O P O O O Sr O O O O O O O O Sr P P P", "tags": "0001011101010110011000000001011011100000001011011100110001011111101111011222212112112211212122221211222212212112211212122211112221121112111112121111111111111111111111111", "positions_angstrom": [[1.98, 3.914, 7.906], [7.871, 2.614, 8.024], [5.545, 5.747, 6.528], [2.981, 9.41, 10.297], [4.013, 0.08, 5.948], [3.546, 3.946, 12.355], [6.096, 4.43, 10.444], [1.188, 5.768, 11.435], [9.98, 6.447, 5.146], [7.643, 4.364, 12.615], [4.756, 4.007, 8.295], [7.157, 10.052, 9.36], [0.583, 4.335, 8.635], [5.543, 8.36, 10.477], [3.572, 3.016, 15.296], [0.914, 9.46, 8.885], [7.845, 2.907, 6.409], [10.161, 5.632, 12.047], [2.054, 10.452, 9.482], [8.814, 4.104, 5.888], [8.344, 1.584, 5.573], [6.611, 7.559, 8.205], [1.002, 4.284, 5.492], [5.262, 9.753, 6.564], [1.362, 9.98, 6.372], [8.335, 0.04, 6.096], [10.143, 5.045, 5.986], [0.69, 0.406, 12.034], [5.351, 8.254, 5.94], [6.298, 5.018, 11.943], [9.084, 2.719, 16.772], [2.798, 0.661, 8.199], [1.579, 9.64, 12.534], [5.446, 9.178, 11.876], [3.366, 3.026, 13.695], [9.176, 7.733, 5.784], [5.084, 4.227, 6.726], [10.095, 8.07, 7.081], [2.203, 3.553, 6.318], [0.196, 9.522, 7.437], [6.27, 3.27, 6.158], [4.989, 9.603, 8.151], [6.732, 0.851, 10.25], [9.394, 0.018, 7.351], [8.112, 1.718, 10.39], [5.032, 3.386, 9.777], [2.123, 1.965, 6.013], [2.583, 8.689, 11.716], [5.97, 0.215, 11.57], [5.644, 1.89, 9.619], [6.756, 10.362, 6.435], [8.835, 9.25, 5.167], [1.052, 1.616, 13.23], [5.914, 0.593, 17.293], [10.26, 2.956, 8.808], [2.582, 0.539, 6.6], [6.294, 7.138, 6.658], [0.515, 1.402, 16.453], [7.734, 7.048, 5.977], [6.482, 8.721, 13.035], [8.777, 4.207, 10.289], [9.077, 4.439, 11.867], [8.376, 7.418, 13.816], [1.865, 7.244, 11.482], [1.363, 0.921, 10.606], [10.331, 5.324, 7.589], [3.798, 3.278, 10.867], [1.024, 5.186, 9.931], [8.736, 2.834, 9.386], [4.007, 8.764, 12.492], [3.7, 4.014, 5.91], [6.101, 8.845, 9.059], [5.679, 10.052, 20.648], [1.926, 7.306, 23.326], [5.424, 0.623, 24.854], [0.176, 0.937, 23.028], [5.422, 3.43, 24.792], [3.838, 2.25, 19.103], [8.927, 2.056, 23.321], [7.537, 3.912, 17.521], [8.967, 2.795, 21.071], [1.924, 0.624, 24.849], [3.662, 3.438, 20.681], [6.497, 0.635, 14.803], [5.427, 8.684, 24.8], [5.427, 7.308, 23.331], [5.314, 4.749, 20.846], [10.389, 5.406, 20.069], [3.677, 9.972, 24.426], [1.777, 9.957, 20.432], [0.177, 9.974, 24.424], [7.424, 5.033, 19.444], [3.675, 0.938, 23.034], [8.926, 5.871, 24.851], [5.421, 5.87, 24.854], [7.18, 8.716, 22.849], [0.556, 3.75, 16.906], [0.175, 6.19, 23.032], [5.346, 0.977, 19.198], [2.275, 4.791, 20.296], [1.924, 5.87, 24.847], [3.675, 6.191, 23.031], [1.922, 3.431, 24.787], [7.175, 6.191, 23.039], [5.487, 2.19, 21.157], [3.669, 3.46, 22.837], [0.173, 4.72, 24.416], [5.518, 7.529, 21.219], [0.175, 8.711, 22.846], [9.247, 5.127, 17.552], [0.358, 3.535, 20.626], [3.672, 4.72, 24.418], [5.424, 2.056, 23.325], [6.914, 2.557, 18.929], [6.738, 6.574, 12.004], [7.177, 9.974, 24.43], [3.918, 10.062, 18.944], [1.924, 2.055, 23.318], [7.298, 8.866, 20.778], [1.929, 8.682, 24.795], [8.924, 3.432, 24.79], [0.17, 3.462, 22.833], [1.741, 6.54, 19.395], [5.539, 6.3, 19.614], [0.092, 8.973, 20.782], [8.909, 10.008, 20.53], [7.174, 3.465, 22.839], [7.176, 0.941, 23.04], [8.927, 8.683, 24.803], [1.82, 7.538, 21.176], [3.723, 7.248, 19.454], [7.174, 4.721, 24.423], [7.06, 3.466, 20.74], [3.645, 8.974, 20.568], [8.879, 7.433, 21.191], [8.93, 0.624, 24.851], [8.973, 6.458, 19.15], [0.012, 7.799, 19.112], [6.303, 5.533, 16.932], [7.166, 7.598, 19.153], [4.451, 4.892, 18.277], [3.684, 8.714, 22.844], [1.939, 2.353, 21.215], [8.927, 7.31, 23.331], [10.465, 2.565, 13.754], [1.681, 5.487, 17.442], [6.933, 7.219, 13.482], [8.786, 0.122, 16.394], [6.004, 6.608, 14.436], [9.666, 0.127, 12.12], [0.321, 3.651, 14.722], [0.589, 2.962, 18.721], [5.918, 1.354, 15.953], [4.896, 4.772, 12.687], [3.922, 6.566, 16.534], [6.546, 2.756, 16.2], [1.985, 0.817, 18.338], [2.183, 4.796, 12.262], [1.766, 6.656, 15.161], [9.398, 1.658, 14.532], [2.035, 7.839, 17.525], [4.376, 1.655, 15.691], [9.804, 3.088, 12.477], [4.5, 4.321, 15.695], [2.354, 3.115, 16.308], [8.42, 9.851, 13.953], [2.253, 6.718, 16.534], [4.784, 5.302, 16.834], [9.537, 1.357, 16.147]]}, "structure_after_r2SCAN": {"cell_angstrom": [10.5, 10.5, 30.0], "elements": "O O O O O Si O Si O O O O Si O Si O Si O Si O O O O Si O Si Si Si O Si O O O Si O Si Si O Si Si O O Si O O Si O Si O O O O O O O Si Si O O O O Si O O O O O O Si O O Si O Hf O O O O Hf Hf O O Hf O O Hf O O Hf O Hf O O O O O Hf O Hf O O O O O O O Hf O O O Hf Hf Hf O O Hf O Hf Hf O O O Hf Hf Hf O O O O O O Hf Hf Hf O O Hf O O O O O O Hf P O P O O O O O P O O O Sr O O O O O O O O Sr P P P", "tags": "0001011101010110011000000001011011100000001011011100110001011111101111011222212112112211212122221211222212212112211212122211112221121112111112121111111111111111111111111", "positions_angstrom": [[1.98, 3.914, 7.906], [7.871, 2.614, 8.024], [5.545, 5.747, 6.528], [3.013, 9.333, 10.264], [4.013, 0.08, 5.948], [3.642, 3.972, 12.274], [6.199, 4.352, 10.396], [1.241, 5.739, 11.438], [9.98, 6.447, 5.146], [7.69, 4.346, 12.609], [4.756, 4.007, 8.295], [7.186, 10.044, 9.34], [0.583, 4.335, 8.635], [5.586, 8.359, 10.473], [4.004, 3.016, 15.152], [0.914, 9.46, 8.885], [7.845, 2.907, 6.409], [10.225, 5.616, 12.07], [2.103, 10.4, 9.458], [8.814, 4.104, 5.888], [8.344, 1.584, 5.573], [6.611, 7.559, 8.205], [1.002, 4.284, 5.492], [5.262, 9.753, 6.564], [1.362, 9.98, 6.372], [8.335, 0.04, 6.096], [10.143, 5.045, 5.986], [0.826, 0.415, 11.978], [5.351, 8.254, 5.94], [6.388, 5.023, 11.861], [9.608, 2.619, 16.771], [2.798, 0.661, 8.199], [1.661, 9.624, 12.513], [5.531, 9.182, 11.868], [3.645, 3.005, 13.59], [9.176, 7.733, 5.784], [5.084, 4.227, 6.726], [10.095, 8.07, 7.081], [2.203, 3.553, 6.318], [0.196, 9.522, 7.437], [6.27, 3.27, 6.158], [4.989, 9.603, 8.151], [6.763, 0.844, 10.225], [9.394, 0.018, 7.351], [8.127, 1.723, 10.39], [5.09, 3.354, 9.735], [2.123, 1.965, 6.013], [2.666, 8.651, 11.712], [5.998, 0.224, 11.547], [5.666, 1.851, 9.562], [6.756, 10.362, 6.435], [8.835, 9.25, 5.167], [1.266, 1.662, 13.088], [6.485, 0.643, 17.05], [10.26, 2.956, 8.808], [2.582, 0.539, 6.6], [6.294, 7.138, 6.658], [0.992, 1.259, 16.247], [7.734, 7.048, 5.977], [6.646, 8.706, 12.954], [8.828, 4.207, 10.3], [9.136, 4.428, 11.875], [8.553, 7.353, 13.665], [1.947, 7.201, 11.507], [1.493, 0.917, 10.567], [10.331, 5.324, 7.589], [3.862, 3.27, 10.816], [1.047, 5.181, 9.931], [8.742, 2.839, 9.383], [4.094, 8.767, 12.49], [3.7, 4.014, 5.91], [6.115, 8.849, 9.048], [6.339, 10.066, 20.405], [2.597, 7.338, 23.054], [6.094, 0.655, 24.582], [0.846, 0.968, 22.755], [6.093, 3.462, 24.52], [4.483, 2.266, 18.842], [9.597, 2.088, 23.049], [8.079, 3.932, 17.27], [9.614, 2.815, 20.814], [2.594, 0.655, 24.577], [4.304, 3.472, 20.4], [6.93, 0.689, 14.544], [6.098, 8.715, 24.528], [6.098, 7.339, 23.058], [5.96, 4.772, 20.554], [11.02, 5.409, 19.766], [4.347, 10.003, 24.153], [2.422, 9.979, 20.147], [0.848, 10.005, 24.151], [8.072, 5.052, 19.187], [4.346, 0.969, 22.762], [9.597, 5.902, 24.579], [6.092, 5.901, 24.582], [7.85, 8.747, 22.577], [1.021, 3.783, 16.734], [0.846, 6.221, 22.76], [5.982, 1.003, 18.974], [2.893, 4.807, 20.039], [2.595, 5.901, 24.575], [4.346, 6.222, 22.759], [2.593, 3.462, 24.514], [7.846, 6.223, 22.766], [6.136, 2.216, 20.898], [4.34, 3.491, 22.564], [0.844, 4.751, 24.144], [6.204, 7.526, 20.943], [0.846, 8.742, 22.574], [9.804, 5.134, 17.253], [1.015, 3.554, 20.37], [4.342, 4.752, 24.146], [6.095, 2.087, 23.053], [7.497, 2.594, 18.675], [6.911, 6.562, 11.85], [7.848, 10.005, 24.158], [4.574, 10.083, 18.695], [2.595, 2.087, 23.046], [7.953, 8.875, 20.503], [2.6, 8.713, 24.523], [9.595, 3.463, 24.518], [0.841, 3.493, 22.561], [2.383, 6.559, 19.134], [6.176, 6.321, 19.319], [0.742, 9.004, 20.504], [9.555, 10.022, 20.253], [7.844, 3.496, 22.567], [7.846, 0.972, 22.768], [9.598, 8.714, 24.531], [2.465, 7.559, 20.903], [4.373, 7.286, 19.206], [7.844, 4.752, 24.15], [7.711, 3.495, 20.477], [4.289, 9.001, 20.303], [9.531, 7.448, 20.92], [9.601, 0.656, 24.579], [9.612, 6.486, 18.869], [0.644, 7.813, 18.852], [6.775, 5.567, 16.762], [7.816, 7.615, 18.867], [4.903, 4.933, 18.061], [4.355, 8.745, 22.572], [2.609, 2.385, 20.958], [9.598, 7.341, 23.059], [10.682, 2.563, 13.68], [2.169, 5.555, 17.129], [7.107, 7.197, 13.328], [9.227, 0.043, 16.363], [6.19, 6.559, 14.277], [9.797, 0.183, 12.073], [0.631, 3.637, 14.632], [1.192, 2.924, 18.501], [6.421, 1.409, 15.723], [4.935, 4.908, 12.539], [4.414, 6.577, 16.271], [7.079, 2.805, 15.937], [2.662, 0.838, 17.971], [2.226, 4.731, 12.245], [2.26, 6.886, 14.92], [9.706, 1.62, 14.51], [2.643, 7.889, 17.331], [4.868, 1.693, 15.534], [9.887, 3.095, 12.496], [4.959, 4.309, 15.514], [2.809, 3.075, 16.186], [8.739, 9.735, 13.914], [2.772, 6.81, 16.279], [5.258, 5.323, 16.617], [9.999, 1.259, 16.085]]}, "run_times": ["melt and quench of 2 cells with the learned potential PET-MAD, 64 runs (169 atoms): 3,320 to 8,867 s each on 4 vCPUs (AMD EPYC).", "r²SCAN relaxation, 127 runs (169 atoms): 142 to 1,340 s each on 16 vCPUs (AMD EPYC, Intel Xeon).", "HSE06 single point, 4 runs (169 atoms): 420 to 1,516 s each on 16 vCPUs (AMD EPYC, Intel Xeon)."]}